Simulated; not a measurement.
{"formula": "ZrCoSn", "space_group": "P-62m", "property": "surface energy and work function", "of": {"face": "(0 0 0 1)", "terminations": ["Co2Sn3, with Zr3Co at 1.80 Å beneath it as cut", "Zr3Co, with Co2Sn3 at 1.80 Å beneath it as cut"]}, "method": {"name": "r²SCAN on a slab", "program": "dft", "known_error": "In our r²SCAN tests on four faces of Fe and Ni, work functions were 0.25 to 1.0 eV too low, and Fe's mean surface energy matched measurement; other magnets' are untested."}, "notes": ["Those differ slightly, which adds to the error of any difference between the runs, and can by itself fail a check.", "The slab was started in the crystal's magnetic order, and no other was tried at the face.", "The surface stress is rough: in our test on one face of a metal, it went from 0.8 to 1.9 N/m with the mesh and the thickness.", "The moments are sizes, for each element's outermost atoms, however deep those lie. Each is within a sphere whose radius is about 0.4 of its atom's shortest bond, so a change in that bond at the face changes the value by that alone.", "The cut breaks 20.4 Zr–Sn (3.03 to 3.07 Å), 13.6 Zr–Co (2.84 Å), 6.8 Co–Sn (2.61 Å) and 6.8 Zr–Zr (3.60 Å) bonds per nm², for the two new faces together.", "The slab's two sides differ, so its energy and stress are their means, and any pair of numbers is in the order of the terminations.", "The slab is bare and stoichiometric. A learned potential (PET-OMat) chose its cut and starting positions, from which r²SCAN relaxed it, with its middle held. A reconstruction may have been missed, and no other thickness was tried.", "The values leave out spin–orbit coupling.", "The remaining notes are on the crystal's structure and ground state.", "r²SCAN puts the magnetic metals Cr, Fe and Co too low in energy beside many of their compounds, so one that has been made can seem unstable, most of all where that element is among its competing phases.", "r²SCAN can give a metal moments that are too large, or that the real one lacks, and can choose the wrong order."], "values": {"mean_surface_energy_J_per_m2": 1.89, "work_function_eV": [4.52, 3.8], "mean_tensile_surface_stress_averaged_over_directions_N_per_m": 0.9, "outer_atoms_move_out_from_slab_middle_A": [{"Co": -0.35, "Sn": 0.01}, {"Zr": -0.14, "Co": 0.03}], "moment_within_spheres_of_topmost_atoms_μB": [{"Co": 1.52}, {"Co": 1.52}], "their_moment_within_spheres_in_the_crystal_μB": [{"Co": 1.33}, {"Co": 0.0}]}, "structure": {"cell": {"a": 7.137, "c": 3.598}, "sites": [["Zr", "3f", 0.3945, 0, 0], ["Co", "1a", 0, 0, 0], ["Co", "2d", "1/3", "2/3", 0.5], ["Sn", "3g", 0.736, 0, 0.5]], "relaxed_in": "r²SCAN", "starting_structure": "a measured one from the Crystallography Open Database", "slab": {"atoms": 27, "thickness_A": 10.8, "surface_cell": {"a": 7.14, "b": 7.14, "gamma": 120.0}}}, "ground_state": {"method": "r²SCAN", "program": "dft", "energy_above_hull_meV_per_atom": 20, "magnetic_order": "antiferromagnetic"}, "run_times": {"this_property": ["The learned potential PET-OMat, first guess at the structure, which DFT may not use (9 atoms): 10 s on 4 vCPUs (Intel Xeon).", "The learned potential PET-OMat, screening and relaxations of candidate slabs, 3 runs (at most 96 atoms): from 32 s (1 face) to 4.0 min (11 faces) on 16 vCPUs (AMD EPYC), summing to 5.3 min.", "r²SCAN relaxation in a fixed cell (45 atoms, 25 k-points, spin-polarised, cell with vacuum, 7 steps): 1.9 h on 16 vCPUs (AMD EPYC).", "r²SCAN relaxation in a fixed cell (36 atoms, 33 k-points, spin-polarised, cell with vacuum, 7 steps): 1.9 h on 32 vCPUs (AMD EPYC).", "r²SCAN single point, 7 runs (spin-polarised): from 38 s (9 atoms, 1,216 k-points) to 30 min (45 atoms, 49 k-points, cell with vacuum) on 16 vCPUs (AMD EPYC), summing to 44 min.", "r²SCAN relaxation in a fixed cell, 2 runs (spin-polarised, cell with vacuum): 2.1 min (27 atoms, 36 k-points, 7 steps) and 2.6 min (18 atoms, 66 k-points, 6 steps) on 16 vCPUs (AMD EPYC).", "r²SCAN single point, with its SCF unconverged (18 atoms, 128 k-points, spin-polarised, cell with vacuum): 21 min on 16 vCPUs (AMD EPYC).", "r²SCAN single point (18 atoms, 128 k-points, spin-polarised, cell with vacuum): 14 min on 32 vCPUs (AMD EPYC).", "r²SCAN relaxation in a fixed cell, with its SCF unconverged (36 atoms, 33 k-points, spin-polarised, cell with vacuum, 2 steps): 48 min on 16 vCPUs (AMD EPYC).", "Together these used 130 vCPU-hours.", "These runs were for 4 cuts of its faces together."]}}